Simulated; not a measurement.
{"formula": "K2LiAlH6", "space_group": "R-3m", "property": "point defect", "of": {"defect": "Ba on K's site", "site": ["K", "6c", 0, 0, 0.127]}, "method": {"name": "DD-RSH-CAM supercell at one k-point, with the atoms held where r²SCAN left them after a search in PBEsol, and corrected for its size", "program": "VASP 6.6.1, with our DFT code for the band gap and the permittivities, and pydefect 0.10.1 for the correction", "known_error": "Seventeen donors' levels were 0.19 eV from measured ones on average, but the six deeper than 0.1 eV were 0.4 off and the worst 1.7."}, "notes": ["Charges from +1 to −1 were calculated, in a supercell of 60 atoms whose images lie 9.6 Å apart. There, at one mean-value k-point, away from Γ, VASP relaxed eleven defect structures with PBEsol, and then, with r²SCAN, the best at each charge that the defect held. A relaxation stops, often at its first step in the second functional, once it is predicted to gain under 4 meV more in the first or 8 meV in the second, and that gain is counted. One that runs out of steps may have up to 50 meV left. The size correction (after Kumagai and Oba) uses a static permittivity of 7.5 to 8.3 by axis. Of two sites it is on the one that is lowest at a charge of +1, by 0.07 eV in PBEsol. Its other charges were started only there, and on another site its levels may differ.", "Only the nearest neighbours are listed, so longer bonds may be left out.", "A shallow level's depth isn't the hybrid's own, since the model takes its mass and permittivity from the study in r²SCAN.", "The remaining notes are on the crystal's structure and ground state.", "The gap in r²SCAN is typically 20 to 30% too narrow, by our tests."], "caution": "Some of these results are doubtful; see the notes after them.", "structure": {"cell": {"a": 5.564, "c": 27.142}, "sites": [["K", "6c", 0, 0, 0.127], ["K", "6c", 0, 0, 0.2863], ["Li", "6c", 0, 0, 0.4075], ["Al", "3a", 0, 0, 0], ["Al", "3b", 0, 0, 0.5], ["H", "18h", 0.1445, 0.8555, 0.4608], ["H", "18h", 0.1512, 0.8488, 0.0372]], "relaxed_in": "r²SCAN", "starting_structure": "a calculated one from the Materials Project"}, "values": {"host_band_gap_eV": 5.16, "stable_charges": [1, 0], "transition_levels": [{"charges": "+1/0", "above_valence_band_eV": 5.06, "below_conduction_band_eV": 0.1, "kind": "shallow donor"}]}, "ground_state": {"method": "r²SCAN", "program": "our DFT code", "energy_above_hull_meV_per_atom": 0, "magnetic_order": "none"}, "notes_on_the_results": {"notes": ["VASP then ran DD-RSH-CAM on two of the defect's structures and on the perfect cell, with the atoms held. Those are the states that were stable in r²SCAN or might become so, and the hybrid hasn't tested any other charge. The valence-band top is the perfect cell's highest level, moved by r²SCAN's step from its k-point to the true top, and the gap of 5.2 eV is DD-RSH-CAM's by our DFT code. DD-RSH-CAM's share of exact exchange falls from 100% at short range to 32% at long range, which is the inverse of the crystal's electronic permittivity, and is half way between at 0.4 Å.", "As the Fermi level rises through the gap, the defect's charge goes from +1 to 0. (+1/0) is shallow: no deeper state of its electron was found, and a hydrogen-like model with a calculated band mass of 0.45 free-electron masses binds it by roughly 0.1 eV. No negative state was found to be stable in the gap.", "Counting from the valence-band top, the study from r²SCAN's energies, in HSE06's gap of 3.7 eV, has (+1/0) shallow, about 0.1 eV from the conduction-band bottom by a hydrogen-like model.", "At a charge of +1, it has 12 H at 2.70 to 2.74 Å and 3 Al at 3.38 Å, where K had 12 H at 2.79 to 2.84 Å and 3 Al at 3.39 Å.", "In DD-RSH-CAM some of the charge is in a band at a charge of 0, so that state is left out.", "At a charge of −1 the extra electrons spread widely from each of the search's usual starting structures that settled in PBEsol, whose conduction band lies too low. So four distorted starting structures were relaxed again at a k-point where that band lies 0.37 eV higher. None gave a settled structure with those electrons localised in the gap. A DX centre isn't ruled out.", "These further numbers aren't settled. A state at a charge of 0 isn't counted, since some of the charge is in a band. If it is counted, then by DD-RSH-CAM's own states, at +1 and 0, (+1/0) lies 0.29 eV below the conduction-band bottom. The energy of so spread an electron depends on the cell. At its one k-point, the perfect crystal's lowest empty level lies 0.65 eV above the conduction-band bottom, and the electron gains up to 0.63 eV by exchange with itself."]}, "run_times": {"this_property": ["Our DFT code, r²SCAN DFPT permittivity and Born charges with their ground state (20 atoms, 32 k-points, further k-points of its own for the field's response): 10 s on 16 vCPUs (AMD EPYC).", "Our DFT code, RPA@r²SCAN dielectric matrix at one q-point with its ground state (20 atoms, 4 k-points, 1,012 empty bands, 150 eV screening cutoff): 21 s on 16 vCPUs (Intel Xeon).", "Our DFT code, DD-RSH-CAM single point (20 atoms, 25 k-points): 23 s on 16 vCPUs (AMD EPYC).", "Our DFT code, DD-RSH-CAM's screened stand-in single point with band energies (20 atoms, 25 k-points, bands at 1 k-point): 17 s on 16 vCPUs (AMD EPYC).", "Our DFT code, r²SCAN single point (20 atoms, 32 k-points): 5 s on 4 vCPUs (AMD EPYC).", "Our DFT code, HSE06 single point with band energies (20 atoms, 25 k-points, bands at 1 k-point): 47 s on 16 vCPUs (AMD EPYC).", "Our DFT code, r²SCAN single point with band energies (20 atoms, 108 k-points, bands at 4 k-points): 7 s on 4 vCPUs (AMD EPYC).", "Our DFT code, r²SCAN DFPT Γ-point phonons, permittivity and Born charges with their ground state (20 atoms, 32 k-points, further k-points of its own for the field's response): 18 s on 16 vCPUs (AMD EPYC).", "pydefect, finite-size charge corrections, 11 runs: 2 to 3 s each on 4 vCPUs, summing to 28 s.", "Its runs, timed or not, include those on the perfect crystal, and the semilocal search for the defect's structures."]}}